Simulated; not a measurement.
{"formula": "Pd3Cu3In2", "space_group": "Pmmm", "property": "Bader charges", "method": {"name": "r²SCAN, with Bader's analysis of the density", "program": "our DFT code", "known_error": "In our tests on over 100 crystals, our DFT code's and VASP's mean charges of an element differed by 0.01 e in the median, and by about 0.3 e at most, in perchlorates, where our DFT code's match a calculation with all the electrons."}, "notes": ["Sites are numbered by element in the order of the structure's list, and are given only where an element's atoms differ by 0.05 e or more.", "A Bader charge is not an oxidation state: in a salt it's usually smaller, and in an alloy it also counts how the atoms share the space.", "Our own script averages the atoms' charges, and gives any maximum of the density on a bond between two like atoms of a non-metal or metalloid to those atoms.", "Electrons between the atoms, as in an electride, count as an atom's unless the density has a maximum there."], "structure": {"cell": {"a": 3.975, "b": 3.961, "c": 7.581}, "sites": [["Pd", "1a", 0, 0, 0], ["Pd", "1c", 0, 0, 0.5], ["Pd", "1f", 0.5, 0.5, 0], ["Cu", "1h", 0.5, 0.5, 0.5], ["Cu", "2s", 0.5, 0, 0.2538], ["In", "2r", 0, 0.5, 0.2503]], "relaxed_in": "r²SCAN", "starting_structure": "a calculated one from the Alexandria database"}, "values": {"mean_charges_e": {"Pd": -0.47, "Cu": 0.04, "In": 0.65}, "charges_of_unlike_sites_e": {"Pd1": -0.41, "Pd2": -0.55, "Pd3": -0.45, "Cu1": 0.0, "Cu2": 0.06}, "mean_basin_volumes_Å3": {"Pd": 17.0, "Cu": 12.7, "In": 15.2}}, "ground_state": {"method": "r²SCAN", "program": "our DFT code", "energy_above_hull_meV_per_atom": 59, "magnetic_order": "none"}, "run_times": {"this_property": ["Our DFT code, r²SCAN single point with Bader charges (8 atoms, 800 k-points): 44 s on 4 vCPUs (AMD EPYC)."]}}